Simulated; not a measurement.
{"subject": "A step of wet etching: the Ge–Si bond of GeH₂(OH)–SiH₃, attacked in water by F⁻ with NH₄⁺, with 3 further water molecules", "context": "The cluster is a free molecule that stands for one site of SiGe, with no lattice to hold it. The etchant is met in ammonium fluoride. Clusters and etchants are crossed systematically, so this needn't be a workable etch, and one step's rate isn't a film's etch rate.", "cluster_smiles": "[OH][GeH2:1][SiH3:2]", "etchant_smiles": "[F-:3].[NH4+]", "numbered_atoms": "1 is the centre, 2 leaves it, and 3 or an atom like it attacks. Protons on N, O, S and halogens are free to move, so the names are of the starting forms.", "total_charge": 0, "method": {"search": "A learned potential (OrbMol-v2), with a correction for the solvent that we fitted to DFT, searched at random for the complexes, intermediates and saddles, with protons passing directly or by way of the other molecules. It kept only paths on which the named etchant breaks the named bond, though a water may bind the centre too, and which leave the cluster's other bonds whole. So an attack by another of the molecules, on another bond or on a capping group may be faster. Most of that search ran on a quicker network that we taught to copy the potential, which then refined the lowest. All structures are closed shells, so no path by way of radicals, or of the solid's own electrons and holes, was searched.", "structures_and_vibrations": "B3LYP-D4 in PySCF, in a C-PCM continuum of water with SMD's radii (but at least 2 Å for metals), then converged the lowest candidates, followed each saddle downhill to both its ends by relaxations in short steps, and gave the vibrations, by differences of its forces. Its basis is def2-SVP on H to F, and def2-TZVP on heavier atoms without the main groups' f functions, with diffuse functions on N, chalcogens and halogens. Every structure, vibration and energy here is from DFT or beyond. ", "energies": "Final energies are single points by PySCF, in the def2-TZVPD basis with density fitting, in SMD's continuum of water at 25 °C, with SMD18's radii for Br and I and at least 2 Å for each metal. Elements past Kr have def2's scalar-relativistic core potentials, and there is no other relativity, no spin–orbit coupling and no counterpoise correction. The second continuum is C-PCM, with 1.2 times the van der Waals radii (1.32 Å for H, and at least 2.4 Å for metals) and no surface tensions. The values in a vacuum are on the same structures. There most ions with two or more negative charges don't bind their last electrons, which only the basis holds in. CCSD(T) is a composite estimate of its basis limit in a vacuum, with ωB97M-V's solvation energy added: Hartree–Fock in quadruple zeta, MP2's correlation extrapolated from triple and quadruple zeta (both by PySCF), and Psi4's DLPNO-CCSD(T) less its local MP2 in triple zeta, with its normal cut-offs, but for a tight one on pairs and looser ones on triples. The bases are jun-cc-pV(n+d)Z for H, B to F and Al to Cl, cc-pwCVnZ for the d block, and aug-cc-pwCVnZ less its highest diffuse shell for the heavier p block, with core potentials from Cu on. The d block's outer cores and the heavier p block's d shells are correlated, and other cores are frozen. On 14 small reactions of ours, the local approximation was 0.014 eV (0.6% of their mean size) from canonical CCSD(T) on average, and at most 0.04 eV (3%), and bound every complex a little too weakly.", "charges_and_bond_orders": "Charges, Wiberg's bond orders (both in intrinsic atomic orbitals) and frontier levels are ωB97M-V's in SMD. Atoms are numbered by their lines in that point's own structure, and angles are in degrees.", "free_energies": "A free energy adds to each method's energy the zero-point and thermal terms of a rigid rotor and harmonic oscillator, with Grimme's free-rotor entropy for soft modes, at 1 mol/L. Each state is the lowest arrangement that was found for it, with no symmetry number or entropy of conformers, so values are for one bond. Changes of conformer and of hydrogen bonds, the moves of protons away from an intermediate's centre or within the reactants' and products' complexes, and a metal's uptake of water are all taken to be fast.", "barriers_and_rates": "The barrier is the largest rise in free energy along the path, from the separate reactants, their complex, or any intermediate that is reached before that rise's top. B3LYP-D4, with estimated thermal terms, judges which minima off the path are so reached. But where such a minimum seemed deep enough to raise the barrier, and its way in lay within about 30 kJ/mol of that top, ωB97M-V at 25 °C settles it for all methods. Every method's barrier is along the path that is lowest by ωB97M-V, which needn't be its own lowest. Rates are Eyring's, with no tunnelling or recrossing. The continuum is that of pure water at 25 °C at every temperature, which is a rough stand-in for a hot or concentrated bath, and its own entropy is counted in the energy. Bringing molecules together costs a gas's entropy here, so a barrier from the separate reactants probably grows too fast with temperature, by roughly 15 kJ/mol in 100 K, and these rates give no reliable activation energy."}, "known_errors": "These calculations missed their check against measurements, in every method. On 31 measured rates of molecules in water, ωB97M-V's barriers are 13 kJ/mol (17%) off on average, which is over a hundredfold in rate. It orders 49 of 53 clearly different pairs of molecules' rates rightly, but its differences are about as far off as the measured ones are large. Against 19 etch rates of Si, Ge and their compounds, each taken as one site's barrier, it's 27 kJ/mol (30%) off, and orders only 16 of 21 clear pairs rightly, so it doesn't predict selectivities. Its 22 activation energies are 30 kJ/mol (51%) too low on average. No molecule tested an oxidation, fluoride's attack on Si, or any bond of Si or Ge but Si–O, and nothing tested HfO₂, ZrO₂, a low-k film or any III–V compound but AlN. For bonds of Ge, ωB97M-V rightly makes SiGe slower than Si in TMAH, but with a barrier 40 kJ/mol (46%) too high. That of Ge in H₂O₂ is 57 (83%) too high, which wrongly makes it slower than Si there, though it really etches far faster. In our own tests, three new searches in place of the one, with an earlier and less thorough way of following them up, moved 102 barriers by 4 kJ/mol (6%) on average, 13 of them by over 10, and by at most 26. Converging and vibrating the structures again in a triple-zeta basis on every atom moved 21 smaller cases' barriers by 1.2 kJ/mol (1.4%) on average, and by at most 4. The forces leave out the grid's response. Adding it, on a finer grid, moved 34 structures' free energies by 0.3 kJ/mol on average (0.4% of a typical barrier), and by at most 3.", "separate_reactants": {"about": "The zero of every level is the cluster alone at 1 mol/L, and the etchant together with its waters at 1 mol/L, each in the continuum. That leaves out the coming together of F⁻ and NH₄⁺ from a dilute bath, whose free energy is −6 kJ/mol by ωB97M-V at 1 mol/L, from three waters round each. The etchant's waters are arranged as in a further search, for forms with fewer hydrogen bonds, whose softer vibrations lower the free energy. ", "cluster": {"centre": "Ge2", "centre's_charge": 0.67, "centre's_neighbours": [{"atoms": "Ge2–Si3", "group": "SiH₃, which leaves", "length_ang": 2.39, "bond_order": 0.98, "charge": 0.43}, {"atoms": "Ge2–O1", "group": "OH", "length_ang": 1.836, "bond_order": 0.74, "charge": -0.9, "hydrogen_bonds_accepted": 0, "angle_from_the_leaving_atom": 104}, {"atoms": "Ge2–H5", "group": "H", "length_ang": 1.544, "bond_order": 0.93, "charge": -0.11, "angle_from_the_leaving_atom": 114}, {"atoms": "Ge2–H6", "group": "H", "length_ang": 1.544, "bond_order": 0.93, "charge": -0.11, "angle_from_the_leaving_atom": 114}], "highest_filled_eV": -10.157, "lowest_empty_eV": 1.017}, "etchant_with_its_waters": {"molecules": "F⁻ + NH₄⁺ + 3 H₂O", "highest_filled_eV": -11.274, "imaginary_modes_counted_as_real_per_cm": ["50i", "33i", "23i", "15i"]}}, "mechanism": "associative: the centre takes a new group, and the bond breaks afterwards", "lowest_path_found": [{"point": "the reactants' complex", "molecules": "GeSiH₆O + F⁻ + NH₄⁺ + 3 H₂O", "free_energy_at_25_C_kJ_per_mol": {"ωB97M-V": 37.8, "PBE0-D3(BJ)": 30.1, "r²SCAN-D4": 30.4, "LC-ωPBE-D3(BJ)": 39.1, "ωB97M-V in C-PCM": 31.2}, "energy_without_thermal_terms_by_ωB97M-V_kJ_per_mol": -36.9, "centre": "Ge2", "centre's_charge": 0.66, "centre's_neighbours": [{"atoms": "Ge2–Si3", "group": "SiH₃, which leaves", "length_ang": 2.397, "bond_order": 0.97, "charge": 0.41}, {"atoms": "Ge2–O1", "group": "OH", "length_ang": 1.834, "bond_order": 0.72, "charge": -0.84, "hydrogen_bonds_accepted": 2, "angle_from_the_leaving_atom": 108}, {"atoms": "Ge2–H10", "group": "H", "length_ang": 1.543, "bond_order": 0.94, "charge": -0.1, "angle_from_the_leaving_atom": 114}, {"atoms": "Ge2–H11", "group": "H", "length_ang": 1.538, "bond_order": 0.95, "charge": -0.09, "angle_from_the_leaving_atom": 114}]}, {"point": "held point 1", "what": "No lower saddle was found for this part, in which Ge2–F4 forms. In its place this is the structure relaxed with Ge2–F4 held apart, from which DFT falls to the bonded side when it's let go.", "force_left_on_that_bond_eV_per_ang": 0.08, "free_energy_at_25_C_kJ_per_mol": {"ωB97M-V": 56.8, "PBE0-D3(BJ)": 53.1, "r²SCAN-D4": 54.2, "LC-ωPBE-D3(BJ)": 57.1, "ωB97M-V in C-PCM": 55.1}, "energy_without_thermal_terms_by_ωB97M-V_kJ_per_mol": -13.1, "centre": "Ge2", "centre's_charge": 0.65, "centre's_neighbours": [{"atoms": "Ge2–Si3", "group": "SiH₃, which leaves", "length_ang": 2.394, "bond_order": 0.97, "charge": 0.43}, {"atoms": "Ge2–O1", "group": "OH", "length_ang": 1.852, "bond_order": 0.7, "charge": -0.85, "hydrogen_bonds_accepted": 1, "angle_from_the_leaving_atom": 108}, {"atoms": "Ge2–F4", "group": "F", "length_ang": 3.367, "bond_order": 0, "charge": -0.73, "hydrogen_bonds_accepted": 2, "angle_from_the_leaving_atom": 62}, {"atoms": "Ge2–H10", "group": "H", "length_ang": 1.534, "bond_order": 0.95, "charge": -0.09, "angle_from_the_leaving_atom": 117}, {"atoms": "Ge2–H11", "group": "H", "length_ang": 1.545, "bond_order": 0.94, "charge": -0.1, "angle_from_the_leaving_atom": 113}]}, {"point": "intermediate 1", "what": "an adduct", "molecules": "GeSiH₆OF⁻ + NH₄⁺ + 3 H₂O", "free_energy_at_25_C_kJ_per_mol": {"ωB97M-V": 43.1, "PBE0-D3(BJ)": 43.5, "r²SCAN-D4": 40.3, "LC-ωPBE-D3(BJ)": 46.6, "ωB97M-V in C-PCM": 37.9}, "energy_without_thermal_terms_by_ωB97M-V_kJ_per_mol": -28.5, "centre": "Ge2", "centre's_charge": 0.65, "centre's_neighbours": [{"atoms": "Ge2–Si3", "group": "SiH₃, which leaves", "length_ang": 2.385, "bond_order": 0.97, "charge": 0.41}, {"atoms": "Ge2–O1", "group": "OH", "length_ang": 1.909, "bond_order": 0.59, "charge": -0.89, "hydrogen_bonds_accepted": 1, "angle_from_the_leaving_atom": 103}, {"atoms": "Ge2–F4", "group": "F", "length_ang": 2.389, "bond_order": 0.16, "charge": -0.68, "hydrogen_bonds_accepted": 2, "angle_from_the_leaving_atom": 77}, {"atoms": "Ge2–H10", "group": "H", "length_ang": 1.538, "bond_order": 0.94, "charge": -0.1, "angle_from_the_leaving_atom": 117}, {"atoms": "Ge2–H11", "group": "H", "length_ang": 1.532, "bond_order": 0.94, "charge": -0.1, "angle_from_the_leaving_atom": 120}]}, {"point": "held point 2", "what": "No lower saddle was found for this part, in which Ge2–Si3 breaks. In its place this is the structure relaxed with Ge2–Si3 held apart, from which DFT falls to the bonded side when it's let go.", "force_left_on_that_bond_eV_per_ang": 0.08, "free_energy_at_25_C_kJ_per_mol": {"ωB97M-V": 146.6, "PBE0-D3(BJ)": 144.4, "r²SCAN-D4": 146.6, "LC-ωPBE-D3(BJ)": 165.6, "ωB97M-V in C-PCM": 138.7}, "energy_without_thermal_terms_by_ωB97M-V_kJ_per_mol": 83.1, "centre": "Ge2", "centre's_charge": 1.24, "centre's_neighbours": [{"atoms": "Ge2–Si3", "group": "SiH₃, which leaves", "length_ang": 3.907, "bond_order": 0.04, "charge": -0.27}, {"atoms": "Ge2–O1", "group": "OH", "length_ang": 1.794, "bond_order": 0.77, "charge": -0.87, "hydrogen_bonds_accepted": 1, "angle_from_the_leaving_atom": 90}, {"atoms": "Ge2–F4", "group": "F", "length_ang": 1.795, "bond_order": 0.6, "charge": -0.6, "hydrogen_bonds_accepted": 0, "angle_from_the_leaving_atom": 169}, {"atoms": "Ge2–H10", "group": "H", "length_ang": 1.527, "bond_order": 0.91, "charge": -0.1, "angle_from_the_leaving_atom": 75}, {"atoms": "Ge2–H11", "group": "H", "length_ang": 1.527, "bond_order": 0.9, "charge": -0.1, "angle_from_the_leaving_atom": 68}], "other_imaginary_modes_counted_as_real_per_cm": ["21i"]}, {"point": "intermediate 2", "what": "an intermediate with the bond broken and a new group on the centre", "molecules": "GeH₃OF + SiH₃⁻ + NH₄⁺ + 3 H₂O", "free_energy_at_25_C_kJ_per_mol": {"ωB97M-V": 142.6, "PBE0-D3(BJ)": 139.5, "r²SCAN-D4": 139.4, "LC-ωPBE-D3(BJ)": 162.3, "ωB97M-V in C-PCM": 135.2}, "energy_without_thermal_terms_by_ωB97M-V_kJ_per_mol": 76.4, "centre": "Ge2", "centre's_charge": 1.23, "centre's_neighbours": [{"atoms": "Ge2–Si3", "group": "SiH₃, which leaves", "length_ang": 4.293, "bond_order": 0, "charge": -0.26}, {"atoms": "Ge2–O1", "group": "OH", "length_ang": 1.78, "bond_order": 0.82, "charge": -0.85, "hydrogen_bonds_accepted": 1, "angle_from_the_leaving_atom": 44}, {"atoms": "Ge2–F4", "group": "F", "length_ang": 1.813, "bond_order": 0.56, "charge": -0.58, "hydrogen_bonds_accepted": 1, "angle_from_the_leaving_atom": 89}, {"atoms": "Ge2–H10", "group": "H", "length_ang": 1.524, "bond_order": 0.93, "charge": -0.09, "angle_from_the_leaving_atom": 152}, {"atoms": "Ge2–H11", "group": "H", "length_ang": 1.526, "bond_order": 0.92, "charge": -0.09, "angle_from_the_leaving_atom": 78}]}, {"point": "saddle 1", "what": "Between the two ends of its descents, H9 moves from O1 to Si3.", "unstable_mode_per_cm": "937i", "that_mode_mostly_changes": ["O1–H9", "Si3–H9"], "free_energy_at_25_C_kJ_per_mol": {"ωB97M-V": 146.9, "PBE0-D3(BJ)": 140.5, "r²SCAN-D4": 132.2, "LC-ωPBE-D3(BJ)": 161.8, "ωB97M-V in C-PCM": 141.9}, "energy_without_thermal_terms_by_ωB97M-V_kJ_per_mol": 89.5, "centre": "Ge2", "centre's_charge": 1.21, "centre's_neighbours": [{"atoms": "Ge2–Si3", "group": "SiH₃, which leaves", "length_ang": 4.168, "bond_order": 0, "charge": -0.07}, {"atoms": "Ge2–O1", "group": "OH", "length_ang": 1.77, "bond_order": 0.85, "charge": -0.87, "hydrogen_bonds_accepted": 2, "angle_from_the_leaving_atom": 42}, {"atoms": "Ge2–F4", "group": "F", "length_ang": 1.817, "bond_order": 0.56, "charge": -0.59, "hydrogen_bonds_accepted": 1, "angle_from_the_leaving_atom": 108}, {"atoms": "Ge2–H10", "group": "H", "length_ang": 1.529, "bond_order": 0.92, "charge": -0.09, "angle_from_the_leaving_atom": 72}, {"atoms": "Ge2–H11", "group": "H", "length_ang": 1.528, "bond_order": 0.92, "charge": -0.1, "angle_from_the_leaving_atom": 143}], "other_changing_bonds": [{"atoms": "O1–H9", "length_ang": 1.172, "bond_order": 0.46}, {"atoms": "Si3–H9", "length_ang": 1.907, "bond_order": 0.47}], "other_imaginary_modes_counted_as_real_per_cm": ["37i"]}, {"point": "the products' complex", "molecules": "GeH₄O₂F⁻ + SiH₄ + NH₄⁺ + 2 H₂O", "free_energy_at_25_C_kJ_per_mol": {"ωB97M-V": 31.9, "PBE0-D3(BJ)": 45.8, "r²SCAN-D4": 33.2, "LC-ωPBE-D3(BJ)": 43.6, "ωB97M-V in C-PCM": 18.7}, "energy_without_thermal_terms_by_ωB97M-V_kJ_per_mol": -32.6, "centre": "Ge2", "centre's_charge": 1.2, "centre's_neighbours": [{"atoms": "Ge2–Si3", "group": "SiH₄, which leaves", "length_ang": 5.004, "bond_order": 0, "charge": 0.57}, {"atoms": "Ge2–O1", "group": "OH", "length_ang": 1.845, "bond_order": 0.67, "charge": -0.86, "hydrogen_bonds_accepted": 1}, {"atoms": "Ge2–F4", "group": "F", "length_ang": 1.979, "bond_order": 0.38, "charge": -0.72, "hydrogen_bonds_accepted": 0}, {"atoms": "Ge2–O6", "group": "OH", "length_ang": 1.932, "bond_order": 0.54, "charge": -0.89, "hydrogen_bonds_accepted": 1}, {"atoms": "Ge2–H10", "group": "H", "length_ang": 1.537, "bond_order": 0.89, "charge": -0.15}, {"atoms": "Ge2–H11", "group": "H", "length_ang": 1.535, "bond_order": 0.89, "charge": -0.15}]}], "barrier": {"at_25_C_kJ_per_mol": {"ωB97M-V": 146.9, "PBE0-D3(BJ)": 144.4, "r²SCAN-D4": 146.6, "LC-ωPBE-D3(BJ)": 165.6, "ωB97M-V in C-PCM": 141.9}, "range_over_the_methods_kJ_per_mol": 23.7, "that_range_as_percent_of_ωB97M-V's_barrier": 16, "by_ωB97M-V_it_runs": "from the separate reactants to saddle 1", "its_parts_by_ωB97M-V_kJ_per_mol": {"energy_in_a_vacuum": 61.8, "the_continuum": 27.7, "zero_point_energy": -2.7, "thermal_enthalpy": -4.5, "minus_T_times_entropy": 64.7}, "the_same_rise_by_the_structures'_B3LYP-D4_kJ_per_mol": 152.1}, "rates": [{"celsius": 25, "barrier_by_ωB97M-V_kJ_per_mol": 146.9, "log10_of_the_rate_per_second_with_1_mol_per_L_of_etchant_with_its_parts_together": {"ωB97M-V": -12.9, "PBE0-D3(BJ)": -12.5, "r²SCAN-D4": -12.9, "LC-ωPBE-D3(BJ)": -16.2, "ωB97M-V in C-PCM": -12.1}}, {"celsius": 80, "barrier_by_ωB97M-V_kJ_per_mol": 158.3, "log10_of_the_rate_per_second_with_1_mol_per_L_of_etchant_with_its_parts_together": {"ωB97M-V": -10.6, "PBE0-D3(BJ)": -10.1, "r²SCAN-D4": -10.4, "LC-ωPBE-D3(BJ)": -13.2, "ωB97M-V in C-PCM": -9.8}}], "another_path": {"mechanism": "direct: no adduct of the new group was found to lie on the path", "points": ["the reactants' complex", {"point": "held point 3", "what": "No lower saddle was found for this part, in which Ge2–F4 forms and Ge2–Si3 breaks. In its place this is the structure relaxed with Ge2–Si3 held apart, from which DFT falls to the bonded side when it's let go.", "force_left_on_that_bond_eV_per_ang": 0.02, "free_energy_at_25_C_kJ_per_mol": {"ωB97M-V": 150.1, "PBE0-D3(BJ)": 147.6, "r²SCAN-D4": 148.3, "LC-ωPBE-D3(BJ)": 168.1, "ωB97M-V in C-PCM": 142.7}, "energy_without_thermal_terms_by_ωB97M-V_kJ_per_mol": 79.3, "centre": "Ge2", "centre's_charge": 1.24, "centre's_neighbours": [{"atoms": "Ge2–Si3", "group": "SiH₃, which leaves", "length_ang": 3.909, "bond_order": 0.03, "charge": -0.29}, {"atoms": "Ge2–O1", "group": "OH", "length_ang": 1.79, "bond_order": 0.79, "charge": -0.86, "hydrogen_bonds_accepted": 1, "angle_from_the_leaving_atom": 91}, {"atoms": "Ge2–F4", "group": "F", "length_ang": 1.798, "bond_order": 0.59, "charge": -0.6, "hydrogen_bonds_accepted": 0, "angle_from_the_leaving_atom": 157}, {"atoms": "Ge2–H10", "group": "H", "length_ang": 1.525, "bond_order": 0.91, "charge": -0.09, "angle_from_the_leaving_atom": 52}, {"atoms": "Ge2–H11", "group": "H", "length_ang": 1.525, "bond_order": 0.92, "charge": -0.1, "angle_from_the_leaving_atom": 89}]}, "intermediate 2", "saddle 1", "the products' complex"], "barrier_at_25_C_kJ_per_mol": {"ωB97M-V": 150.1, "PBE0-D3(BJ)": 147.6, "r²SCAN-D4": 148.3, "LC-ωPBE-D3(BJ)": 168.1, "ωB97M-V in C-PCM": 142.7}}, "net_reaction": {"about": "That bond's reaction with the neutral reagent, between separate molecules in the continuum with no explicit water, each at 1 mol/L but for water, which is pure. Against eight measured equilibria, ωB97M-V's net reactions are 28 kJ/mol (109%) too favourable for the four in which HF replaces a borate's OH, and 6 (47%) off on average for the rest. Against the NBS tables (Wagman et al., J. Phys. Chem. Ref. Data 11, Suppl. 2, 1982), ωB97M-V in SMD hydrates a lone HF 14 kJ/mol (43%) too weakly, and a water 4 kJ/mol (16%) too strongly, which by itself makes the side with HF too high.", "smiles": "F + [OH][GeH2][SiH3] >> [OH][GeH2][F] + [SiH4]", "free_energy_at_25_C_kJ_per_mol": {"ωB97M-V": -67.6, "PBE0-D3(BJ)": -51.2, "r²SCAN-D4": -65.3, "LC-ωPBE-D3(BJ)": -59.5, "CCSD(T)": -58.4, "ωB97M-V in C-PCM": -63.5}, "energy_without_thermal_terms_by_ωB97M-V_kJ_per_mol": -61.8}, "other_saddles_or_held_points": {"about": "These are the structures' own B3LYP-D4 energies, with no thermal terms, above the reactants' complex. None is on the paths above.", "list": [{"between": ["the reactants' complex", "an adduct"], "is_a_saddle": false, "energy_kJ_per_mol": 63.0, "changing_bonds_ang": ["Ge–N 3.51"]}, {"between": ["the reactants' complex", "the products' complex"], "is_a_saddle": true, "energy_kJ_per_mol": 160.1, "changing_bonds_ang": ["O–H 1.02", "Si–H 1.83", "O–H 1.26"]}]}, "starts_in_the_search": 8563, "series": ["Ge–SiH₃, with H or OH on the centre, in which what changes is the number of OH groups on the centre", "MH₂(OH)–M′H₃, in which what changes is the elements M and M′", "GeH₂(OH)–SiH₃ with each etchant"], "structures_ang": {"the separate cluster": ["O 0.934 -1.454 -1.025", "Ge 0.444 0.295 -0.756", "Si -0.856 0.219 1.249", "H 1.469 -1.551 -1.828", "H -0.347 0.748 -2.002", "H 1.740 1.126 -0.638", "H -2.026 -0.675 1.054", "H -1.332 1.587 1.578", "H -0.026 -0.295 2.367"], "the reactants' complex": ["O 0.372 -0.500 1.015", "Ge 2.072 -1.055 1.420", "Si 3.389 -0.884 -0.575", "F -1.857 0.539 -1.942", "N 0.052 1.773 -0.634", "O -1.795 0.775 2.229", "O -3.502 1.023 0.011", "O -0.862 -1.703 -1.083", "H -0.056 -1.041 0.299", "H 1.965 -2.491 1.976", "H 2.489 -0.077 2.532", "H 4.800 -1.250 -0.292", "H 2.844 -1.797 -1.612", "H 3.334 0.512 -1.080", "H 0.870 2.017 -1.200", "H 0.307 1.040 0.065", "H -0.719 1.362 -1.243", "H -0.286 2.611 -0.151", "H -2.407 0.848 1.462", "H -1.008 0.310 1.869", "H -2.921 0.813 -0.774", "H -4.196 0.348 0.002", "H -1.592 -2.291 -0.838", "H -1.296 -0.881 -1.454"], "held point 1": ["O 0.280 2.762 -0.019", "Ge 1.205 1.164 -0.163", "Si 0.963 -0.034 1.895", "F 1.512 -2.189 -0.237", "N -2.608 -0.570 0.033", "O 3.857 -1.424 -0.926", "O -0.733 -2.060 -1.356", "O -2.367 2.220 -0.230", "H 0.528 3.260 0.776", "H 0.527 0.562 -1.400", "H 2.669 1.544 -0.482", "H 2.197 -0.775 2.243", "H 0.731 0.989 2.954", "H -0.213 -0.936 1.876", "H -2.536 -0.783 1.033", "H -3.541 -0.844 -0.293", "H -2.483 0.463 -0.108", "H -1.877 -1.123 -0.493", "H 3.876 -0.461 -0.827", "H 2.928 -1.694 -0.656", "H 0.177 -2.124 -0.905", "H -1.033 -2.974 -1.465", "H -1.412 2.478 -0.152", "H -2.647 2.546 -1.098"], "intermediate 1": ["O 0.714 2.793 0.124", "Ge 1.262 0.972 0.291", "Si -0.402 0.020 1.709", "F 1.815 -1.352 0.269", "N -1.802 -0.218 -2.088", "O 2.764 -2.417 2.437", "O 0.232 -2.087 -1.619", "O -1.681 2.398 -1.040", "H 0.660 3.237 0.985", "H 2.678 1.127 0.872", "H 1.223 0.695 -1.216", "H -1.257 -0.927 0.950", "H -1.282 1.081 2.273", "H 0.228 -0.704 2.842", "H -1.007 -0.869 -1.861", "H -1.874 -0.116 -3.106", "H -1.677 0.732 -1.657", "H -2.677 -0.626 -1.741", "H 2.389 -2.006 1.610", "H 2.195 -2.088 3.148", "H -0.160 -2.936 -1.365", "H 0.853 -1.847 -0.869", "H -2.368 2.504 -0.366", "H -0.828 2.632 -0.581"], "held point 2": ["O 0.774 1.971 0.346", "Ge -0.126 1.884 1.896", "Si -2.519 -0.801 0.370", "F 0.896 2.971 2.895", "N 2.124 -0.448 -0.305", "O -0.853 1.214 -1.689", "O 0.794 -2.334 1.354", "O 0.903 -0.544 -2.887", "H 0.171 1.847 -0.433", "H -1.491 2.562 1.810", "H 0.028 0.518 2.562", "H -1.840 -2.099 0.826", "H -3.070 -0.417 1.740", "H -3.783 -1.466 -0.167", "H 1.695 -1.190 0.290", "H 1.777 0.481 0.018", "H 3.145 -0.489 -0.241", "H 1.818 -0.572 -1.295", "H -1.415 0.626 -1.083", "H -1.483 1.793 -2.147", "H -0.160 -2.243 1.157", "H 0.991 -3.268 1.183", "H 1.389 -0.115 -3.608", "H 0.238 0.123 -2.592"], "intermediate 2": ["O -1.517 -0.946 0.000", "Ge -1.259 -2.163 1.274", "Si -2.318 1.995 1.140", "F 0.310 -1.696 2.053", "N 0.973 1.764 -0.584", "O 0.049 -0.444 -2.128", "O 2.362 -0.197 0.870", "O 2.512 -1.513 -1.557", "H 2.460 -2.480 -1.511", "H -0.974 -3.505 0.612", "H -2.266 -2.044 2.415", "H -1.223 3.036 0.872", "H -3.488 2.849 0.666", "H -2.456 2.271 2.632", "H 0.195 2.207 -0.070", "H 1.519 1.138 0.060", "H 0.590 1.162 -1.340", "H -1.825 -0.036 0.368", "H -0.577 -0.703 -1.401", "H 1.582 2.490 -0.976", "H 2.504 -0.737 0.055", "H -0.440 -0.544 -2.958", "H 1.615 -1.221 -1.851", "H 1.671 -0.683 1.359"], "saddle 1": ["O -0.739 -0.356 -0.502", "Ge -1.623 -0.338 1.032", "Si -1.809 -2.282 -2.651", "F -0.633 -1.363 2.160", "N 1.258 2.339 1.560", "O 1.992 -0.308 2.164", "O 0.350 2.053 -1.085", "O 1.910 -1.055 -0.488", "H -1.167 -1.091 -1.308", "H -2.955 -1.083 0.949", "H -1.575 1.043 1.684", "H -1.336 -3.722 -2.596", "H -1.487 -1.958 -4.097", "H -3.305 -2.503 -2.759", "H 2.053 2.981 1.644", "H 0.502 2.662 2.172", "H 1.549 1.369 1.845", "H 0.918 2.317 0.566", "H 2.110 -0.596 1.226", "H 1.140 -0.717 2.408", "H -0.110 1.182 -0.951", "H -0.346 2.672 -1.353", "H 2.351 -0.439 -1.092", "H 0.951 -0.807 -0.526"], "the products' complex": ["O -1.772 -1.282 -0.548", "Ge -0.534 -1.891 -1.773", "Si -1.140 2.725 0.064", "F -1.439 -3.642 -1.602", "N 2.323 0.549 -0.158", "O 0.318 -0.156 -1.801", "O -0.958 -1.039 2.030", "O 1.231 0.522 2.439", "H -2.442 -1.978 -0.447", "H -0.971 -1.855 -3.245", "H 0.749 -2.534 -1.228", "H -1.594 1.705 1.037", "H 0.339 2.823 0.093", "H -1.725 4.042 0.419", "H 2.676 1.483 -0.390", "H 3.087 -0.126 -0.262", "H 1.981 0.543 0.832", "H 1.521 0.292 -0.817", "H 0.441 -0.066 2.316", "H -0.257 0.540 -2.154", "H -0.814 -1.951 2.326", "H -1.222 -1.118 1.075", "H 1.784 0.068 3.093", "H -1.583 2.345 -1.301"], "held point 3": ["O 1.048 -1.185 -1.329", "Ge -0.451 -1.466 -2.266", "Si -2.159 1.586 -0.521", "F 0.142 -2.484 -3.625", "N 0.931 -2.035 1.311", "O 1.515 1.436 -0.975", "O 1.759 1.376 1.765", "O -0.679 0.129 2.069", "H 1.267 -0.212 -1.250", "H -0.961 -0.187 -2.921", "H -1.380 -2.394 -1.489", "H -1.149 2.319 -1.414", "H -3.095 1.154 -1.645", "H -2.934 2.831 -0.095", "H 0.545 -2.979 1.408", "H 1.838 -1.992 1.788", "H 1.047 -1.795 0.295", "H 0.278 -1.331 1.725", "H 0.619 1.796 -1.119", "H 1.637 1.475 0.007", "H 0.874 1.003 1.993", "H 1.779 2.254 2.176", "H -1.203 0.481 1.278", "H -1.266 0.221 2.836"]}, "run_times": ["search by a learned potential (OrbMol-v2) plus a model of solvation (24 atoms): 614 s on 32 vCPUs (Intel Xeon).", "convergence of saddles, with the descents to their ends, by B3LYP-D4 in C-PCM water, in PySCF, 7 runs (24 atoms): 67 to 838 s each on 8 vCPUs (AMD EPYC, Intel Xeon).", "relaxation of the lowest candidates by B3LYP-D4 in C-PCM water, in PySCF, 4 runs (24 atoms): 308 to 407 s each on 8 vCPUs (AMD EPYC, Intel Xeon).", "vibrations by B3LYP-D4 in C-PCM water, in PySCF, 8 runs (24 atoms): 456 to 646 s each on 16 vCPUs (AMD EPYC).", "def2-TZVPD single points in PySCF, in four functionals in SMD water, and in ωB97M-V also in C-PCM and a vacuum, 14 runs (2 to 24 atoms): 11 to 703 s each on 4 vCPUs (AMD EPYC, Intel Xeon).", "search by a learned potential (OrbMol-v2) plus a model of solvation, 4 runs (2 to 9 atoms): 11 to 30 s each on 4 vCPUs (AMD EPYC).", "relaxation of the lowest candidates by B3LYP-D4 in C-PCM water, in PySCF, 5 runs (2 to 15 atoms): 12 to 152 s each on 4 vCPUs (AMD EPYC).", "vibrations by B3LYP-D4 in C-PCM water, in PySCF, 5 runs (2 to 15 atoms): 7 to 250 s each on 4 vCPUs (AMD EPYC).", "search by a learned potential (OrbMol-v2) plus a model of solvation (15 atoms): 397 s on 16 vCPUs (AMD EPYC)."]}